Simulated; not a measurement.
{"formula": "KBiTe2", "space_group": "R-3m", "property": "phonon spectrum", "method": {"name": "harmonic phonons by finite displacements in r²SCAN+rVV10", "program": "The DFT code for the forces and phonopy 4.13 for the interpolation, with our own scripts for the force constants and sums", "known_error": "In our tests of r²SCAN on insulators without moments, the highest optical frequency at Γ, without any longitudinal shift, was typically 1.3% from the measured one (91 crystals) and the entropy at 298 K 1.2% (62), with nine in ten within about 6 and 4%, but one soft polar mode was 30% too low."}, "notes": ["The force constants are from frozen waves at 8 distinct wavevectors, on a superlattice that is at least 18 Å across.", "The LO–TO splitting is from Born charges and ε∞ found by perturbation theory with r²SCAN.", "The optical frequencies at Γ are without the shift of the longitudinal modes.", "The sums over the modes are given whether or not the crystal survives to each temperature, and leave out anharmonicity and thermal expansion.", "An instability between the calculated wavevectors could be missed, as could a weak one to a uniform strain.", "The Debye temperature is that of a Debye spectrum with the same mean frequency, and can lie far from the usual one, which rests on the sound waves.", "The dispersion's lines are in the reciprocal axes of the conventional cell, and run from Γ up to the wave that doubles the primitive cell. A point with * is interpolated, which is least sure for the lowest branches, and can make a real mode imaginary. At ζ = 0 the longitudinal modes have their shift for that direction.", "Wavevectors q are in the reciprocal axes of the conventional cell.", "The vibrations are calculated without spin–orbit coupling, which can shift them with such heavy atoms.", "The remaining notes are on the crystal's structure and ground state.", "Without spin–orbit coupling, the gap in r²SCAN+rVV10 of a compound of Pb, Bi or Po can be far wider than the real one, as it is in PbTe and Bi₂Te₃.", "With spin–orbit coupling a gap in r²SCAN+rVV10 is usually too narrow, so it needn't be nearer the real one than the gap without."], "structure": {"cell": {"a": 4.53, "c": 24.556}, "sites": [["K", "3a", 0, 0, 0], ["Bi", "3b", 0, 0, 0.5], ["Te", "6c", 0, 0, 0.2385]], "relaxed_in": "r²SCAN+rVV10", "starting_structure": "a calculated one, made by putting other elements into a structure from the Materials Project or the Crystallography Open Database and relaxing it with the learned potential PET-OMat"}, "values": {"has_imaginary_modes": false, "highest_frequency_cm-1": 160, "optical_frequencies_at_gamma_cm-1": [63, 63, 101, 101, 103, 103, 115, 127, 133], "highest_longitudinal_frequency_at_gamma_cm-1": 160, "frequencies_at_zone_boundary_cm-1": {"q = (0, 0, 3/2)": [26, 26, 40, 73, 73, 79, 79, 97, 113, 113, 142, 157], "q = (0, 1/2, 1)": [35, 37, 56, 61, 70, 97, 98, 108, 109, 119, 125, 127], "q = (1/2, 0, 1/2)": [42, 43, 67, 72, 77, 82, 86, 90, 116, 119, 130, 133]}, "dispersion_cm-1": {"(ζ, 0, 0)": {"ζ = 0": [0, 0, 0, 63, 85, 101, 101, 103, 115, 127, 133, 141], "ζ = 3/8*": [40, 44, 59, 71, 76, 78, 91, 99, 116, 121, 125, 135], "ζ = 3/4": [27, 28, 45, 60, 91, 99, 106, 107, 111, 114, 121, 126], "ζ = 9/8*": [25, 29, 38, 73, 78, 82, 100, 104, 112, 113, 133, 148], "ζ = 3/2": [35, 37, 56, 61, 70, 97, 98, 108, 109, 119, 125, 127]}, "(ζ, ζ, 0)": {"ζ = 0": [0, 0, 0, 63, 85, 101, 101, 103, 115, 127, 133, 141], "ζ = 1/6*": [31, 40, 53, 72, 80, 88, 100, 104, 110, 115, 130, 131], "ζ = 1/4": [39, 44, 55, 66, 90, 98, 99, 103, 111, 113, 122, 125], "ζ = 1/3*": [40, 57, 63, 64, 85, 90, 98, 101, 104, 120, 125, 128], "ζ = 1/2": [35, 37, 56, 61, 70, 97, 98, 108, 109, 119, 125, 127]}, "(0, 0, ζ)": {"ζ = 0": [0, 0, 0, 63, 63, 101, 101, 103, 103, 115, 132, 160], "ζ = 3/8*": [10, 10, 14, 63, 63, 96, 96, 107, 107, 112, 134, 160], "ζ = 3/4*": [18, 18, 26, 66, 66, 90, 90, 106, 110, 110, 138, 159], "ζ = 9/8*": [24, 24, 36, 69, 69, 83, 83, 100, 113, 113, 141, 158], "ζ = 3/2": [26, 26, 40, 73, 73, 79, 79, 97, 113, 113, 142, 157]}}, "density_of_states": {"bin_width_cm-1": 10, "percent_of_modes": [0, 0, 2, 8, 7, 6, 7, 7, 10, 12, 9, 13, 12, 5, 1, 0]}, "mean_frequency_cm-1": 88, "mean_frequency_by_element_cm-1": {"K": 109, "Bi": 68, "Te": 87}, "debye_temperature_of_the_mean_frequency_K": 168, "widest_gap_cm-1": 0, "zero_point_energy_meV_per_atom": 16.3, "vibrational_free_energy_meV_per_atom": {"50 K": 14, "100 K": 6, "200 K": -27, "298 K": -72, "600 K": -255, "1000 K": -558}, "vibrational_entropy_J_per_K_mol_atoms": {"50 K": 10.1, "100 K": 23.1, "200 K": 39.1, "298 K": 48.8, "600 K": 66.1, "1000 K": 78.8}, "isochoric_heat_capacity_J_per_K_mol_atoms": {"50 K": 15.1, "100 K": 21.6, "200 K": 24.0, "298 K": 24.5, "600 K": 24.8, "1000 K": 24.9}, "isochoric_specific_heat_at_298_K_J_per_g_K": 0.195, "mean_on_site_force_constant_N_per_m": {"K": 29, "Bi": 70, "Te": 63}, "rms_displacement_along_one_axis_at_298_K_Å": {"K": 0.149, "Bi": 0.124, "Te": 0.118}, "rms_displacement_along_one_axis_at_0_K_Å": {"K": 0.066, "Bi": 0.039, "Te": 0.042}, "rms_displacement_by_axis_at_298_K_Å": {"K": {"c": 0.142, "perpendicular to c": 0.153}, "Bi": {"c": 0.134, "perpendicular to c": 0.119}, "Te": {"c": 0.118, "perpendicular to c": 0.119}}}, "ground_state": {"method": "r²SCAN+rVV10", "program": "dft", "energy_above_hull_meV_per_atom": 0, "magnetic_order": "none"}, "notes_on_the_results": {"notes": ["The zone's boundary is listed only where a wave doubles the cell. The softest mode there has 62% of its kinetic energy on Bi and 38% on Te, and moves the atoms mostly perpendicular to c. Bi moves furthest.", "The spectrum has no gap wider than 6 cm⁻¹."]}, "run_times": {"this_property": ["r²SCAN+rVV10 single point, 7 runs (4 atoms, 256 k-points): 17 to 40 s each on 4 vCPUs (Intel Xeon), summing to 3.6 min.", "r²SCAN+rVV10 single point, 27 runs: from 15 s (8 atoms, 128 k-points) to 57 s (16 atoms, 64 k-points) on 16 vCPUs (Intel Xeon), summing to 14 min.", "r²SCAN DFPT permittivity and Born charges with their ground state (4 atoms, 108 k-points, 256-point k-mesh for the density and further k-points of its own for the field's response): 1.9 min on 4 vCPUs (Intel Xeon).", "phonopy, phonon spectrum and thermal properties from given force constants (4 atoms): 1 s on 4 vCPUs (AMD EPYC).", "phonopy, phonon density of states from given force constants (4 atoms): 2 s on 4 vCPUs (AMD EPYC).", "phonopy, phonon dispersion from given force constants (4 atoms): 2 s on 4 vCPUs (AMD EPYC).", "Together these used 4.2 vCPU-hours."]}}